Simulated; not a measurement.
{"property": "formation energy and charge levels of a defect in a 2D semiconductor or insulator", "host": "monolayer HfS₂ (1T)", "formula": "HfS2", "defect": "an adatom of Sb", "symbol": "Sb_ad", "series": ["Adatoms on monolayer HfS₂, with what is put in changing", "Monolayers with Sb as an adatom, with the host changing"], "method": "Plane-wave PAW DFT in our DFT code, on a free-standing monolayer that repeats only in its plane, with no symmetry and no vibrations. r²SCAN+rVV10 made 86 rough relaxations in a cell of 36 sites at one k-point, from different sites, remade bonds, random moves and net spins, and from the lowest neutral shapes among 120 relaxations in the learned potential PET-MAD and in another. r²SCAN+rVV10 relaxed the lowest few at each charge in the main cell of 108 sites at Γ, and HSE06, which has no dispersion here, relaxed the lowest few of those, and each charge's shape at the next. r²SCAN+rVV10 also tried HSE06's lowest. rev-vdW-DF2 relaxed only r²SCAN+rVV10's lowest, or failing that HSE06's. Each of these three functionals has its own lattice, which is held. Forces were brought under 0.025 eV/Å. The charges from −2 to +2 were tried. The screened hybrid is a single point on HSE06's structure. It is r²SCAN with a share of exact exchange that follows the sheet's calculated screening, from 10% at short range to 100% at long range. Spin–orbit coupling is only in the values that name it, which are single points with any moment along the normal. Each listed charge's lowest state in the main cell was tested by our DFT code's search for lower electronic states. A charged cell is corrected to a lone defect by our own form of the dielectric-slab correction (after Komsa and others, Phys. Rev. X 4, 031044), with r²SCAN+rVV10's static polarisabilities and the far atoms' potentials.", "lab_check_and_known_error": "This kind missed its lab check for levels, sites and ionisation energies, and passed it for the type of doping. The levels were measured by tunnelling in Mo and W dichalcogenides on substrates, while these sheets are free, and are themselves uncertain by 0.1 to 0.35 eV. With spin–orbit shifts added, HSE06's one-electron levels missed 21 measured depths by 0.30 eV on average (14% of the gap, against a mark of 10%), mostly by being shallower, and ordered 87% of clearly different pairs rightly. Its charge transition levels missed 12 by 0.29 eV (15%), the screened hybrid's by 0.27 (14%), and both ordered only 55% rightly. HSE06 had the measured type of doping in 24 of 26 cases, and the site, shape or spin in 10 of 14, some of them measured on thicker crystals, and two hosts' ionisation energies missed by 3% on average. Before doubtful measurements were set aside those were 25 of 29, 10 of 15 and, for three hosts, 6%. No formation energy was checked against a measurement. In r²SCAN+rVV10, and mostly in Mo and W dichalcogenides, a cell about twice as large moved formation energies and levels by 0.02 eV on average (under 1% of the mean energy or gap), though a shallow carrier's can move by 0.2. In that functional VASP repeated 49 formation energies to 0.02 eV on average (0.7% of their mean size), and 99 levels to under 0.01 eV (0.3% of the gap). In 59 cases from across this kind, a search with three times the starts found an HSE06 state that was over 0.1 eV lower (4% of a typical gap) at 10 of 195 charges, by up to 0.85 eV, though at none in a Mo or W dichalcogenide.", "definitions": "A defect counts as named while its guests stay near their sites and no other atom leaves its own by most of a bond. Other defects of the same atoms, such as swaps, weren't searched in full. Charge transition levels are thermodynamic, between the lowest shapes and spins found at each charge, and include the weakly screened energy of charging a sheet in vacuum. Of the band gaps, only the screened hybrid's and G₀W₀'s have that energy too, so a level just beyond another method's edge (a negative depth) can be inside a free sheet's gap. The screened hybrid's depths can be a few tenths of an eV too large, as its gap is mostly wider than G₀W₀'s and lacks spin–orbit coupling. A substrate or a dielectric would narrow the gap, and make donors and acceptors shallower. A carrier spreads over the cell if its mean weight on the outer half of the atoms is over 60% of that on all. A charge that is only such a carrier isn't counted, and a method that doesn't hold a charge has no value for its levels. A defect that is positive at mid-gap acts as a donor, and one that is negative as an acceptor, while a neutral one may still be a deep trap. There two charges are given where a level lies within 0.1 eV, and a neutral defect's spread carrier counts as given up. The screening length is 2π times the in-plane polarisability. One-electron levels are Kohn–Sham eigenvalues above that method's valence band, aligned by the far atoms with no charge correction. They're among the ten bands on either side of the last filled one, less those that spread over the cell. Without spin or spin–orbit coupling each holds two electrons. HSE06's solid reservoirs have r²SCAN+rVV10's cells, which are scaled to its own minimum unless they hold layers, chains or molecules. In a limit that is rich in one of the host's elements, the monolayer sets the other's, and no further compound is considered. A method in which the monolayer is unstable against its elements has no such limits. Heights count from the bent sheet, and nearest atoms are in Å from the defect's middle, with z along the normal. Moments are Hirshfeld's. A small v is a vacancy.", "notes": ["At the charge -2, r²SCAN+rVV10 didn't hold a further electron at the defect.", "The charge +3 wasn't tried, and may be stable too.", "In HSE06 the charge -1 is stable over less than 0.15 eV, which is within the method's error."], "host_values": {"lattice_constants_Å": {"HSE06": [3.649], "r²SCAN+rVV10": [3.633], "rev-vdW-DF2": [3.629]}, "bonds_in_HSE06_Å": {"Hf–S": [2.55]}, "band_gap_eV": {"HSE06": 2.18, "screened hybrid": 3.05, "r²SCAN+rVV10": 1.63, "rev-vdW-DF2": 1.22, "r²SCAN+rVV10 with spin–orbit coupling": 1.56, "G₀W₀ from r²SCAN, on HSE06's structure": 3.04}, "valence_band_from_the_vacuum_eV": {"HSE06": -7.06, "screened hybrid": -7.5, "r²SCAN+rVV10": -6.71, "rev-vdW-DF2": -6.52, "r²SCAN+rVV10 with spin–orbit coupling": -6.64}, "static_screening_length_in_r²SCAN+rVV10_Å": 101.8, "carriers_trapped_by_the_perfect_sheet": {"about": "In the same cells and methods, the sheet with no defect was searched for a pair of holes or of electrons that traps itself, from joined atoms and broken bonds, and in HSE06 for a single carrier, from a few distortions. A positive depth means that they are lower trapped than in the band, and a negative one that the state is metastable. No barrier to trapping was calculated, and none of this was checked against a measurement.", "states": [{"carriers": "two holes", "structure_in_HSE06": "Of the host's atoms, these have drawn together: S–S from 3.65 to 2.09 Å. Of the host's atoms, these have drawn apart: Hf–S from 2.55 to 3.66 Å (×2). The sheet bends by 0.2 Å across the cell.", "transition": "(+2/0)", "above_the_valence_band_eV": {"HSE06": -0.27, "screened hybrid": 0.06, "r²SCAN+rVV10": -0.7}}]}, "formation_energy_eV_per_formula_unit": {"HSE06": -5.32, "r²SCAN+rVV10": -5.21, "rev-vdW-DF2": -4.72}}, "formation_energy_when_neutral_eV": {"from solid Sb (R-3m)": {"HSE06": 2.23, "r²SCAN+rVV10": 2.27, "rev-vdW-DF2": 2.09}}, "energy_released_as_the_free_neutral_atom_joins_the_sheet_eV": {"HSE06": 0.26, "r²SCAN+rVV10": 0.52, "rev-vdW-DF2": 0.84}, "charge_with_the_Fermi_level_at_mid_gap": {"HSE06": "+1", "screened hybrid": "+1", "r²SCAN+rVV10": "+1", "rev-vdW-DF2": "+1"}, "charges_stable_within_the_gap": {"HSE06": [2, 1, 0, -1], "screened hybrid": [2, 1, 0, -1]}, "charge_transition_levels": [{"transition": "(+2/+1)", "from_the_vacuum_eV": {"HSE06": -6.21, "screened hybrid": -6.29, "r²SCAN+rVV10": -6.22, "rev-vdW-DF2": -6.12, "r²SCAN+rVV10 with spin–orbit coupling": -6.21}, "above_the_valence_band_eV": {"HSE06": 0.84, "screened hybrid": 1.2, "r²SCAN+rVV10": 0.49, "rev-vdW-DF2": 0.4, "r²SCAN+rVV10 with spin–orbit coupling": 0.43}, "below_the_conduction_band_eV": {"HSE06": 1.34, "screened hybrid": 1.85, "r²SCAN+rVV10": 1.14, "rev-vdW-DF2": 0.82, "r²SCAN+rVV10 with spin–orbit coupling": 1.13}}, {"transition": "(+1/0)", "from_the_vacuum_eV": {"HSE06": -5.48, "screened hybrid": -5.47, "r²SCAN+rVV10": -5.5, "rev-vdW-DF2": -5.75, "r²SCAN+rVV10 with spin–orbit coupling": -5.52}, "above_the_valence_band_eV": {"HSE06": 1.58, "screened hybrid": 2.02, "r²SCAN+rVV10": 1.21, "rev-vdW-DF2": 0.76, "r²SCAN+rVV10 with spin–orbit coupling": 1.12}, "below_the_conduction_band_eV": {"HSE06": 0.6, "screened hybrid": 1.03, "r²SCAN+rVV10": 0.41, "rev-vdW-DF2": 0.46, "r²SCAN+rVV10 with spin–orbit coupling": 0.44}}, {"transition": "(0/-1)", "caution": "Some of these results are doubtful; see the notes after them.", "from_the_vacuum_eV": {"HSE06": -4.96, "screened hybrid": -4.92, "r²SCAN+rVV10": -4.92, "rev-vdW-DF2": -5.18, "r²SCAN+rVV10 with spin–orbit coupling": -4.91}, "above_the_valence_band_eV": {"HSE06": 2.1, "screened hybrid": 2.57, "r²SCAN+rVV10": 1.78, "rev-vdW-DF2": 1.34, "r²SCAN+rVV10 with spin–orbit coupling": 1.73}, "below_the_conduction_band_eV": {"HSE06": 0.08, "screened hybrid": 0.48, "r²SCAN+rVV10": -0.16, "rev-vdW-DF2": -0.12, "r²SCAN+rVV10 with spin–orbit coupling": -0.17}, "notes_on_the_results": {"caution": ["The defect overlaps its images, so this value depends on the cell's size. In r²SCAN+rVV10 it moves by +0.12 eV from Γ to the zone's boundary."]}}], "agreement_of_the_methods": "HSE06, r²SCAN+rVV10 and rev-vdW-DF2 agree on the sign of the formation energy from the elements, and span 0.18 eV, or 8% of the largest. HSE06, screened hybrid, r²SCAN+rVV10 and rev-vdW-DF2 agree on its charge at mid-gap. From the vacuum, the 4 functionals' (+2/+1) levels span 0.17 eV, or 8% of HSE06's gap. From the vacuum, the 4 functionals' (+1/0) levels span 0.28 eV, or 13% of HSE06's gap. From the vacuum, the 4 functionals' (0/-1) levels span 0.26 eV, or 12% of HSE06's gap.", "states": [{"charge": 2, "method": "HSE06", "net_spin_μB": 1, "structure": "One Sb lies 1.77 Å beyond the sheet's outer plane of atoms, bridging two atoms, with 2 S at 2.47 Å and 1 Hf at 3.58 Å. The sheet bends by 0.1 Å across the cell.", "largest_moments_μB": ["Sb 0.78"], "Bader_charges_e": ["Sb +1.07"], "one_electron_levels_in_the_gap_eV": {"HSE06": ["0.14: up, filled, 55% on Sb, 39% on S, 6% on Hf", "1.96: down, empty, 49% on Sb, 30% on S, 22% on Hf"], "r²SCAN+rVV10 with spin–orbit coupling": ["0.06: filled", "1.35: empty"]}, "charge_correction_eV": 2.17, "nearest_atoms": ["Sb 0.00 0.00 3.09", "S -0.71 1.60 1.34", "S 1.03 -1.41 1.34", "S -2.53 -1.46 1.26", "Hf -0.83 -0.48 -0.36", "S 2.87 1.66 1.33"]}, {"charge": 1, "method": "HSE06", "net_spin_μB": 2, "structure": "One Sb lies 2.44 Å beyond the sheet's outer plane of atoms, in line with a site of S along the normal, with 1 S at 2.46 Å.", "largest_moments_μB": ["Sb 1.78", "S 0.08"], "Bader_charges_e": ["Sb +0.62"], "one_electron_levels_in_the_gap_eV": {"HSE06": ["0.10 (×2): up, filled, 65% on Sb, 32% on S"], "r²SCAN+rVV10 with spin–orbit coupling": ["0.19: filled"]}, "charge_correction_eV": 0.6, "nearest_atoms": ["Sb 0.00 0.00 3.80", "S 0.01 -0.02 1.34", "S -1.81 3.11 1.37", "S 1.83 3.11 1.37", "S -3.61 -0.01 1.37", "S 3.63 -0.01 1.37", "S -1.79 -3.16 1.37", "S 1.81 -3.16 1.37"], "next_states_found": [{"higher_by_eV": {"HSE06": 0.08}, "net_spin_μB": 0, "structure": "One Sb lies 1.68 Å beyond the sheet's outer plane of atoms, bridging two atoms, with 2 S at 2.49 Å and 1 Hf at 3.00 Å."}]}, {"charge": 0, "method": "HSE06", "net_spin_μB": 1, "structure": "One Sb lies 1.89 Å beyond the sheet's outer plane of atoms, with 1 S at 2.44 Å and 1 Hf at 3.00 Å. The sheet bends by 0.2 Å across the cell.", "largest_moments_μB": ["Sb 0.83"], "Bader_charges_e": ["Sb +0.33"], "one_electron_levels_in_the_gap_eV": {"HSE06": ["0.77 (×2): up, filled, 57% on Sb, 27% on S, 16% on Hf", "0.95: down, filled, 41% on Sb, 31% on S, 29% on Hf"], "r²SCAN+rVV10 with spin–orbit coupling": ["0.47: filled", "0.65: filled", "0.80: filled"]}, "nearest_atoms": ["Sb 0.00 0.00 3.50", "S 0.00 1.58 1.65", "Hf 0.00 -0.82 0.62", "S 2.02 -2.00 1.66", "S -2.02 -1.99 1.66"], "next_states_found": [{"higher_by_eV": {"HSE06": 0.28}, "net_spin_μB": 3, "structure": "One Sb lies 2.47 Å beyond the sheet's outer plane of atoms, in line with a site of S along the normal, with 1 S at 2.48 Å."}, {"higher_by_eV": {"HSE06": 0.64}, "net_spin_μB": 1, "structure": "One Sb lies 1.34 Å beyond the sheet's outer plane of atoms, bridging two atoms, with 2 S at 2.43 and 2.76 Å and 2 Hf at 3.08 Å. The sheet bends by 0.3 Å across the cell."}]}, {"charge": -1, "method": "HSE06", "net_spin_μB": 0, "structure": "One Sb lies 1.35 Å beyond the sheet's outer plane of atoms, with 1 S at 2.42 Å and 2 Hf at 2.93 and 2.96 Å. The sheet bends by 0.4 Å across the cell.", "Bader_charges_e": ["Sb +0.06"], "one_electron_levels_in_the_gap_eV": {"HSE06": ["0.70: filled, 35% on S, 35% on Sb, 30% on Hf", "0.83: filled, 38% on Sb, 34% on S, 29% on Hf"], "r²SCAN+rVV10 with spin–orbit coupling": ["0.50 (×2): filled", "0.69 (×2): filled"]}, "charge_correction_eV": 0.43, "nearest_atoms": ["Sb 0.00 0.00 3.12", "S -0.04 -2.04 1.84", "Hf 1.70 -0.37 0.76", "Hf -1.76 -0.36 0.77", "S 1.88 2.09 1.80", "S -1.95 2.09 1.79"]}], "run_times": ["r²SCAN+rVV10 single point in our DFT code (36 atoms): 14 s on 4 vCPUs (AMD EPYC).", "r²SCAN+rVV10 rough relaxations of the search, up to eight in turn, in our DFT code, 18 runs (37 atoms): 69 to 4,116 s each on 4 vCPUs (AMD EPYC, Intel Xeon).", "relaxations with a learned potential, and not DFT (37 atoms): 7 s on one shared H100.", "relaxations with the learned potential PET-MAD, and not DFT (37 atoms): 47 s on 16 vCPUs (Intel Xeon).", "r²SCAN+rVV10 single point in our DFT code, 6 runs (108 to 109 atoms): 43 to 175 s each on 16 vCPUs (AMD EPYC).", "r²SCAN+rVV10 relaxation in our DFT code, 10 runs (109 atoms): 74 to 624 s each on 16 vCPUs (AMD EPYC, Intel Xeon).", "HSE06 single point in our DFT code (108 atoms): 17 s on one H200.", "HSE06 relaxation in our DFT code, 12 runs (109 atoms): 16 to 53 s each on one H200.", "HSE06 search for a lower electronic state in our DFT code, 4 runs (109 atoms): 34 to 48 s each on one H200.", "r²SCAN+rVV10 search for a lower electronic state in our DFT code, 5 runs (109 atoms): 260 to 364 s each on 16 vCPUs (AMD EPYC).", "screened hybrid single point in our DFT code (108 atoms): 38 s on one H200.", "screened hybrid single point with a search for a lower electronic state in our DFT code, 4 runs (109 atoms): 47 to 97 s each on one H200.", "rev-vdW-DF2 single point in our DFT code (108 atoms): 30 s on 16 vCPUs (AMD EPYC).", "rev-vdW-DF2 relaxation with a search for a lower electronic state in our DFT code, 4 runs (109 atoms): 145 to 314 s each on 16 vCPUs (AMD EPYC, Intel Xeon).", "r²SCAN+rVV10 spin–orbit single point in our DFT code (108 atoms): 22 s on one H100.", "r²SCAN+rVV10 spin–orbit single point with a search for a lower electronic state in our DFT code, 4 runs (109 atoms): 21 to 41 s each on one H200.", "HSE06 search for a lower electronic state in our DFT code (109 atoms): 2,990 s on 16 vCPUs (AMD EPYC)."]}